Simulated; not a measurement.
{"material": "amorphous Ge₃₇Te₄₈Se₁₅", "family": "selector and phase-change alloys", "design": {"base": "Te", "second": "Se", "second_percent": 15, "third": "Ge", "third_percent": 37, "fourth": null, "fourth_percent": 0}, "nominal_atomic_percent": {"Ge": 37.0, "Se": 15.0, "Te": 48.0}, "method": "One cell of this glass, which learned potentials quenched from the melt and DFT then relaxed. One cell's values scatter about the glass's. The melts were cooled under a load, which was chosen to bring six trial glasses near their measured densities. So fast a quench leaves more disorder than a real glass has, and the composition may really crystallise or unmix. The cells were relaxed in r²SCAN+rVV10 at one k-point, without spin, first by VASP and then more tightly by our DFT code, which moved this cell's atoms by up to 0.54 Å. The density, the neighbours, the spectrum and HSE06's levels are our DFT code's, of the cells as it left them. The moduli, the formation energy and any dielectric constant are VASP's, of the cells as VASP had left them. A cell counts as relaxed if no force is over 0.15 eV/Å. A learned potential proposes how the ions follow a strain or a field, and directions in which it slides are pinned. That can leave one cell's modulus a fifth too high. The moduli are Voigt's averages, an upper bound. Neighbours are counted within 0.4 Å of the sum of their covalent radii but not across four-membered rings, and their means are over the atoms. The mean bond length averages each kind of bond's median. The formation energy is from the elements' crystals and molecules, whose runs had their own cutoff and k-meshes, with no correction. The electrons' responses are plain r²SCAN's. The spectrum is our DFT code's, of independent electrons on a 2×2×2 mesh, with the empty bands raised by HSE06's shift. Tauc's line is fitted where α is 100,000 to 400,000 per cm. The index is at 1550 nm, from that spectrum alone. The index leaves out the defects' absorption, below the Tauc gap or under 0.25 eV in r²SCAN. A nearly gapless cell's index can be a fifth from the others'. In plain r²SCAN this cell's gap is 0.40 eV at Γ, but 0.26 eV on the spectrum's mesh, so a gap at Γ overstates its band gap.", "check_against_measurements": {"summary": "Against measurements on chalcogenide films and glasses, this method's mean error, and its root-mean-square error in a change, were: density 3% low and 4% (32 cases, and 1 with no value); Young's modulus 14% low and 20% (32 cases); index 7% high and 11% (18 cases); dielectric constant κ 4% high and 24% (8 cases, and 2 with no value); Tauc gap 22% low and 29% (27 cases). Over amorphous materials of all sorts, they were 1% high and 2% for 50 bond lengths, and 1% high and 13% for 53 coordination numbers. Between like materials the Tauc gap did no better than predicting no change. There were too few cases to judge dielectric constant κ. No formation energy or thermal conductivity was compared. The check didn't have our DFT code's relaxation, spectra and levels, so the errors with those are untested.", "properties": {"density": {"bar": "met", "least_change_taken_as_resolved": "10%"}, "Young's modulus": {"bar": "missed, with an error in a change of 20%, against a bar of 13% and 44% for predicting no change", "least_change_taken_as_resolved": "22%"}, "refractive index": {"bar": "missed, with an error in a change of 11%, against a bar of 3.5% and 22% for predicting no change", "least_change_taken_as_resolved": "13%"}, "mean bond length": {"bar": "missed, with an error in a change of 2.7% among films, against a bar of 2% and 22% for predicting no change", "least_change_taken_as_resolved": "4%"}, "mean coordination number": {"bar": "missed, with an error in a change of 13% (15% among films), against a bar of 10% and 69% for predicting no change", "least_change_taken_as_resolved": "17%"}}, "failed": {"Tauc gap, between like materials": "an error in a change of 29%, against a bar of 9% and 24% for predicting no change"}}, "atoms_in_the_cell": {"Ge": 37, "Se": 15, "Te": 48}, "density_g_per_cm3": 5.251, "youngs_modulus_gpa": null, "mean_coordination": 2.74, "mean_bond_length_angstrom": 2.602, "formation_energy_ev_per_atom": -0.008, "refractive_index": 4.288, "tauc_gap_ev": 0.432, "bulk_modulus_gpa": null, "shear_modulus_gpa": null, "hse06_gap_between_levels_at_gamma_ev": 0.593, "failures": ["It gave no response to a field. As VASP had left it, its ε∞ was very uneven or far too large, as a level in the gap can make it, and is left out."], "structure_from_the_learned_potential": {"cubic_cell_side_angstrom": 14.731, "positions_angstrom": {"Ge": [[3.027, 0.501, 10.279], [0.047, 7.809, 2.573], [12.016, 5.367, 13.783], [11.017, 14.16, 1.549], [11.271, 9.77, 8.825], [7.413, 4.074, 14.183], [13.25, 2.507, 10.514], [3.185, 8.985, 11.35], [10.18, 3.079, 11.689], [11.025, 4.797, 4.862], [2.978, 11.63, 6.521], [8.157, 4.61, 7.298], [6.475, 14.263, 0.69], [2.27, 8.793, 9.054], [3.819, 0.954, 12.685], [11.931, 11.46, 14.252], [7.762, 7.822, 2.096], [13.379, 12.405, 7.151], [13.751, 5.468, 2.264], [7.134, 10.622, 9.278], [11.448, 8.377, 2.282], [1.309, 3.887, 6.136], [1.051, 14.304, 4.565], [4.212, 14.195, 1.589], [5.361, 14.506, 5.766], [0.454, 10.527, 8.929], [3.552, 12.184, 2.803], [3.555, 11.696, 13.664], [8.884, 14.196, 2.843], [8.823, 7.747, 7.19], [2.522, 7.073, 5.53], [5.006, 6.275, 2.612], [4.947, 4.776, 13.788], [5.794, 13.815, 8.269], [12.47, 12.641, 10.788], [12.535, 0.824, 13.68], [9.028, 1.96, 5.539]], "Se": [[11.37, 5.982, 2.018], [1.89, 10.822, 12.176], [11.714, 11.9, 1.826], [5.318, 1.001, 9.642], [9.931, 2.901, 3.584], [14.406, 10.309, 6.668], [0.473, 6.296, 6.523], [12.869, 0.853, 1.503], [2.079, 8.482, 3.659], [11.133, 12.011, 7.886], [8.215, 6.176, 5.495], [1.257, 12.219, 3.405], [7.492, 1.252, 2.018], [5.765, 8.453, 3.263], [13.147, 9.048, 3.759]], "Te": [[11.205, 0.872, 10.52], [8.123, 13.15, 9.229], [9.39, 9.339, 10.549], [0.144, 13.2, 9.192], [13.806, 12.906, 13.193], [12.007, 4.839, 10.85], [7.753, 10.026, 6.682], [4.308, 5.452, 11.285], [2.455, 14.031, 14.378], [6.355, 0.149, 12.881], [11.439, 7.926, 7.049], [10.52, 3.276, 7.295], [3.793, 10.219, 1.073], [7.697, 3.487, 11.202], [3.841, 4.971, 4.663], [12.327, 8.817, 14.39], [6.653, 2.638, 6.392], [9.387, 9.169, 3.613], [7.388, 5.195, 2.182], [14.659, 2.302, 8.269], [3.244, 2.874, 14.332], [3.513, 6.471, 0.509], [0.916, 6.582, 9.285], [0.352, 9.108, 0.271], [1.346, 1.631, 2.969], [3.686, 4.038, 7.695], [5.194, 11.868, 4.847], [8.373, 6.204, 12.878], [3.975, 8.611, 7.093], [4.098, 1.496, 3.156], [0.167, 2.029, 12.416], [14.432, 4.451, 14.725], [5.583, 8.889, 12.321], [8.436, 8.623, 14.446], [13.218, 9.803, 10.597], [5.887, 11.724, 12.475], [9.912, 11.864, 12.593], [13.556, 3.808, 4.247], [13.244, 14.198, 5.254], [4.215, 11.796, 8.941], [2.676, 14.538, 6.617], [7.689, 12.175, 1.66], [8.969, 14.06, 5.454], [8.105, 6.324, 9.264], [2.164, 3.14, 9.94], [9.871, 14.415, 13.906], [1.955, 6.76, 12.176], [10.67, 3.053, 14.249]]}}, "structure_relaxed_by_dft": {"cubic_cell_side_angstrom": 14.677, "positions_angstrom": {"Ge": [[3.081, 0.548, 10.214], [14.669, 7.945, 2.775], [11.838, 5.327, 13.948], [11.039, 14.076, 1.502], [11.353, 9.66, 8.73], [7.277, 4.142, 14.271], [13.285, 2.675, 10.472], [3.016, 8.859, 11.438], [10.11, 3.133, 11.652], [10.963, 4.827, 4.962], [3.054, 11.496, 6.391], [8.062, 4.52, 7.329], [6.476, 14.285, 0.63], [2.346, 8.621, 9.075], [3.822, 0.948, 12.625], [12.028, 11.351, 14.187], [7.61, 7.838, 2.379], [13.335, 12.339, 7.054], [13.667, 5.612, 2.363], [7.265, 10.475, 9.128], [11.225, 8.558, 2.118], [1.019, 3.919, 6.133], [1.06, 14.193, 4.548], [4.25, 14.211, 1.586], [5.626, 14.381, 5.74], [0.58, 10.468, 8.865], [3.65, 12.168, 2.758], [3.583, 11.701, 13.618], [8.899, 14.119, 2.776], [8.914, 7.592, 7.166], [2.417, 7.018, 5.506], [4.706, 6.27, 2.384], [4.852, 4.76, 13.609], [5.927, 13.675, 8.229], [12.474, 12.486, 10.723], [12.543, 0.889, 13.562], [8.908, 2.016, 5.459]], "Se": [[11.276, 6.076, 2.104], [1.889, 10.853, 12.152], [11.775, 11.831, 1.814], [5.405, 0.918, 9.58], [9.998, 2.963, 3.583], [14.511, 10.332, 6.591], [0.366, 6.368, 6.481], [12.863, 0.822, 1.47], [1.977, 8.685, 3.889], [11.104, 11.86, 7.719], [8.245, 6.055, 5.476], [1.329, 12.163, 3.298], [7.579, 1.278, 1.96], [5.488, 8.315, 3.386], [12.893, 9.095, 3.784]], "Te": [[11.313, 0.947, 10.523], [8.193, 12.941, 9.341], [9.422, 9.197, 10.419], [0.104, 13.145, 9.159], [13.797, 12.917, 13.079], [11.986, 4.943, 10.963], [7.661, 9.765, 6.466], [4.641, 4.961, 11.014], [2.449, 14.014, 14.34], [6.371, 0.182, 12.754], [11.52, 7.788, 6.969], [10.416, 3.172, 7.309], [3.966, 10.199, 1.051], [7.601, 3.631, 11.106], [3.344, 4.942, 4.239], [12.64, 8.772, 14.264], [6.467, 2.658, 6.325], [9.201, 9.356, 3.826], [7.128, 5.158, 2.193], [14.543, 2.356, 8.183], [3.284, 2.814, 14.324], [3.336, 6.547, 0.194], [0.827, 6.532, 9.425], [0.527, 9.282, 0.551], [1.357, 1.663, 3.077], [3.611, 3.801, 7.493], [5.302, 11.789, 4.782], [8.259, 6.241, 12.95], [4.038, 8.272, 7.128], [4.09, 1.495, 3.251], [0.284, 2.222, 12.349], [14.332, 4.595, 0.088], [5.448, 8.884, 12.308], [8.376, 8.542, 14.66], [13.291, 9.654, 10.488], [5.854, 11.738, 12.322], [9.875, 11.683, 12.706], [13.452, 3.765, 4.195], [13.156, 14.091, 5.153], [4.29, 11.704, 8.801], [2.723, 14.294, 6.548], [7.656, 12.151, 1.562], [8.868, 14.011, 5.39], [8.128, 6.262, 9.289], [2.42, 3.243, 9.966], [9.884, 14.294, 13.77], [1.305, 7.03, 12.221], [10.444, 2.988, 14.249]]}}, "structure_as_vasp_had_left_it": {"cubic_cell_side_angstrom": 14.693, "positions_angstrom": {"Ge": [[3.077, 0.428, 10.271], [0.027, 7.887, 2.694], [11.714, 5.3, 13.715], [11.043, 14.082, 1.512], [11.403, 9.663, 8.785], [7.221, 4.161, 14.312], [13.188, 2.561, 10.479], [3.037, 8.889, 11.472], [9.866, 3.095, 11.422], [11.036, 4.857, 4.893], [3.083, 11.488, 6.425], [8.116, 4.549, 7.298], [6.492, 14.3, 0.653], [2.352, 8.661, 9.114], [3.818, 0.969, 12.657], [12.068, 11.355, 14.191], [7.669, 7.891, 2.367], [13.367, 12.353, 7.077], [13.607, 5.599, 2.212], [7.305, 10.502, 9.125], [11.288, 8.567, 2.165], [1.184, 3.888, 6.059], [1.087, 14.214, 4.59], [4.259, 14.222, 1.6], [5.576, 14.417, 5.764], [0.57, 10.478, 8.911], [3.655, 12.18, 2.777], [3.569, 11.73, 13.649], [8.919, 14.117, 2.803], [8.978, 7.617, 7.167], [2.485, 7.061, 5.552], [4.737, 6.311, 2.475], [4.765, 4.805, 13.779], [5.939, 13.69, 8.244], [12.469, 12.562, 10.738], [12.451, 0.905, 13.585], [9.012, 2.001, 5.493]], "Se": [[11.218, 6.095, 2.128], [1.884, 10.879, 12.171], [11.842, 11.85, 1.809], [5.366, 0.913, 9.588], [10.045, 2.945, 3.591], [14.564, 10.349, 6.616], [0.443, 6.344, 6.484], [12.793, 0.901, 1.45], [2.06, 8.588, 3.79], [11.142, 11.861, 7.757], [8.354, 6.08, 5.443], [1.336, 12.181, 3.335], [7.603, 1.269, 1.99], [5.558, 8.391, 3.375], [12.998, 9.057, 3.795]], "Te": [[11.302, 0.773, 10.426], [8.218, 12.978, 9.36], [9.449, 9.198, 10.453], [0.116, 13.157, 9.184], [13.804, 12.976, 13.098], [11.949, 4.878, 10.879], [7.705, 9.786, 6.458], [4.459, 5.115, 11.198], [2.444, 14.051, 14.379], [6.377, 0.223, 12.804], [11.587, 7.817, 6.994], [10.471, 3.198, 7.346], [3.939, 10.211, 1.061], [7.111, 3.84, 11.069], [3.737, 5.003, 4.562], [12.648, 8.756, 14.298], [6.572, 2.624, 6.338], [9.267, 9.418, 3.819], [7.164, 5.209, 2.205], [14.591, 2.372, 8.222], [3.176, 2.816, 14.351], [3.223, 6.533, 0.371], [0.893, 6.517, 9.399], [0.543, 9.319, 0.517], [1.397, 1.698, 3.162], [3.657, 3.73, 7.536], [5.324, 11.821, 4.798], [8.15, 6.255, 12.936], [4.055, 8.375, 7.168], [4.143, 1.503, 3.251], [0.261, 2.19, 12.299], [14.201, 4.57, 14.6], [5.458, 8.898, 12.383], [8.445, 8.554, 14.662], [13.336, 9.629, 10.542], [5.856, 11.743, 12.382], [9.918, 11.677, 12.686], [13.547, 3.814, 4.095], [13.195, 14.133, 5.192], [4.331, 11.693, 8.834], [2.755, 14.32, 6.595], [7.676, 12.154, 1.568], [8.967, 14.021, 5.414], [8.06, 6.291, 9.26], [2.24, 3.08, 9.928], [9.891, 14.29, 13.791], [1.4, 6.986, 12.228], [10.3, 2.979, 14.059]]}}, "notes_on_the_results": {"why_null": "Values of youngs_modulus_gpa, bulk_modulus_gpa and shear_modulus_gpa that aren't known to be sound are left out."}, "run_times": ["melt and quench on a learned NEP in LAMMPS, and an anneal on PET-MAD-S 1.6, 6 runs (100 atoms): 685 to 817 s each on 4 vCPUs (Intel Xeon).", "r²SCAN+rVV10 relaxation in our DFT code, 6 runs (100 atoms): 100 to 595 s each on 8 vCPUs (AMD EPYC, Intel Xeon).", "r²SCAN optical spectrum and HSE06 levels in our DFT code, 6 runs (100 atoms): 122 to 258 s each on 16 vCPUs (AMD EPYC)."]}